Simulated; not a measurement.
{"formula": "Rb3U3GeSe8", "space_group": "R-3m", "property": "Bader charges", "method": {"name": "r²SCAN+rVV10, with Bader's analysis of the density", "program": "our DFT code", "known_error": "In our tests on over 100 crystals, our DFT code's and VASP's mean charges of an element differed by 0.01 e in the median, and by about 0.3 e at most, in perchlorates, where our DFT code's match a calculation with all the electrons."}, "notes": ["Sites are numbered by element in the order of the structure's list, and are given only where an element's atoms differ by 0.05 e or more.", "A Bader charge is not an oxidation state: in a salt it's usually smaller, and in an alloy it also counts how the atoms share the space.", "Our own script averages the atoms' charges, and gives any maximum of the density on a bond between two like atoms of a non-metal or metalloid to those atoms.", "Electrons between the atoms, as in an electride, count as an atom's unless the density has a maximum there.", "The values leave out spin–orbit coupling.", "The remaining notes are on the crystal's structure and ground state.", "A partly filled 5f shell has several states in r²SCAN, and a calculation can end in one that is up to 0.1 eV per atom above the lowest, with another gap and another ranking of the magnetic orders.", "The ground state's moments on uranium are the spins alone, without the orbital moments that spin–orbit coupling brings. The real moments on uranium, and their order, may be quite different, or they may vanish.", "r²SCAN puts the filled 5f levels of uranium too high and the empty ones too low, which can close a gap, and then makes its magnetic order unreliable.", "r²SCAN+rVV10 can give a metal moments that are too large, or that the real one lacks, and can choose the wrong order."], "caution": "The crystal's structure or ground state is in some doubt; see the notes after the results.", "structure": {"cell": {"a": 8.412, "c": 23.779}, "sites": [["Rb", "9d", 0.5, 0, 0.5], ["U", "9e", 0.5, 0, 0], ["Ge", "3a", 0, 0, 0], ["Se", "6c", 0, 0, 0.2668], ["Se", "18h", 0.1658, 0.8342, 0.603]], "relaxed_in": "r²SCAN+rVV10", "starting_structure": "a calculated one from the Alexandria database"}, "values": {"mean_charges_e": {"Rb": 0.8, "U": 1.93, "Ge": 0.76, "Se": -1.12}, "charges_of_unlike_sites_e": {"Se1": -1.21, "Se2": -1.09}, "mean_basin_volumes_Å3": {"Rb": 29.3, "U": 21.6, "Ge": 19.1, "Se": 37.5}}, "ground_state": {"method": "r²SCAN+rVV10", "program": "our DFT code", "energy_above_hull_meV_per_atom": 33, "magnetic_order": "ferromagnetic", "kind_of_order_is_decided_in_this_method": false}, "notes_on_the_results": {"notes": ["The basins leave out 3% of the cell, where the density is under 0.001 electrons per bohr³.", "The remaining notes are on the crystal's structure and ground state.", "The magnetic order is undecided, since the lowest states are too close to rank with confidence."]}, "run_times": {"this_property": ["Our DFT code, r²SCAN+rVV10 single point with Bader charges (15 atoms, 6×6×6 k-mesh, spin-polarised): 2.2 min on 16 vCPUs (Intel Xeon)."]}}